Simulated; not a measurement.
{"material": "amorphous As₁₆Sn₁₃Se₇₁", "nominal_atomic_percent": {"As": 16.0, "Se": 71.0, "Sn": 13.0}, "how_its_cells_were_made": "A learned potential (a NEP) cooled 6 melts of about 100 atoms (starting temperature 1200 K) at 0.7 K/ps, under 0.3 GPa, and another, PET-MAD, annealed them. VASP, in r²SCAN+rVV10 without spin, then relaxed each glass's atoms and volume at 0 K. The melts were cooled under a load, which was chosen to bring six trial glasses near their measured densities. So fast a quench leaves more disorder than a real glass has, and the composition may really crystallise or unmix.", "cell": "Number 2 of 6. One cell's values scatter about the glass's.", "atoms_in_the_cell": {"As": 16, "Se": 71, "Sn": 13}, "structure": {"method": "A learned potential's quench, last relaxed in r²SCAN+rVV10 by our DFT code.", "cubic_cell_side_angstrom": 14.551, "positions_angstrom": {"As": [[10.43, 12.51, 7.39], [8.9, 5.09, 11.77], [12.9, 3.97, 2.51], [5.84, 14.0, 11.91], [10.98, 5.66, 7.38], [7.34, 8.66, 14.48], [11.82, 7.78, 2.29], [11.41, 1.06, 11.68], [4.34, 5.06, 1.01], [7.98, 3.11, 8.45], [6.35, 7.05, 7.09], [9.37, 1.93, 2.27], [0.92, 1.94, 10.25], [3.86, 4.16, 10.78], [4.27, 5.79, 4.48], [4.14, 1.34, 3.02]], "Se": [[7.89, 12.93, 12.58], [10.86, 5.26, 4.99], [11.24, 4.85, 11.14], [5.79, 8.85, 8.71], [4.36, 12.2, 12.49], [0.74, 12.39, 9.06], [4.86, 7.92, 5.43], [2.56, 11.04, 1.71], [13.38, 1.74, 12.9], [14.13, 8.3, 1.65], [3.7, 7.38, 1.06], [12.01, 9.91, 11.3], [3.28, 13.97, 4.23], [0.78, 9.83, 5.49], [12.94, 7.06, 7.77], [12.4, 14.04, 10.1], [2.57, 6.81, 3.02], [6.93, 9.7, 3.1], [1.52, 3.98, 11.45], [1.86, 2.34, 8.04], [9.1, 10.5, 9.93], [8.36, 4.09, 6.38], [2.01, 0.76, 0.07], [6.24, 9.23, 12.43], [8.53, 11.59, 6.07], [8.82, 1.44, 0.04], [11.5, 2.82, 9.99], [5.96, 5.29, 2.8], [0.67, 11.75, 12.61], [14.09, 5.78, 9.38], [12.78, 5.06, 0.38], [5.33, 14.01, 0.96], [9.14, 0.85, 8.23], [9.48, 4.35, 1.9], [7.75, 5.92, 9.82], [4.47, 6.01, 12.18], [12.07, 10.75, 7.43], [7.12, 14.25, 4.77], [9.43, 13.03, 2.44], [5.71, 2.24, 8.1], [2.86, 0.59, 10.58], [8.22, 7.85, 5.85], [5.95, 5.06, 13.73], [6.41, 1.73, 3.88], [6.12, 10.45, 1.01], [11.44, 12.8, 14.02], [1.43, 8.75, 9.16], [3.42, 2.47, 5.07], [3.96, 11.87, 3.42], [13.7, 1.67, 5.22], [3.72, 5.77, 8.97], [9.96, 7.87, 7.4], [0.61, 13.58, 7.06], [0.66, 3.65, 2.11], [9.61, 7.23, 12.57], [11.23, 13.69, 5.52], [11.04, 9.35, 3.92], [12.76, 6.38, 4.07], [10.57, 4.34, 14.39], [13.06, 9.08, 13.28], [9.53, 9.84, 14.52], [14.53, 7.46, 12.4], [1.03, 5.62, 5.66], [12.71, 2.44, 7.22], [13.34, 12.2, 3.24], [11.79, 1.37, 2.35], [1.9, 8.36, 11.48], [5.32, 0.99, 13.74], [5.67, 12.79, 8.69], [2.49, 10.79, 8.86], [0.52, 14.13, 1.45]], "Sn": [[12.81, 12.27, 11.9], [1.51, 4.86, 8.05], [13.69, 11.89, 5.79], [12.85, 0.19, 0.31], [9.28, 10.47, 2.43], [7.98, 8.31, 10.79], [7.86, 13.63, 0.5], [6.8, 0.08, 7.3], [1.06, 3.27, 4.63], [2.29, 13.71, 12.62], [10.39, 1.85, 5.85], [0.47, 10.29, 3.04], [7.28, 10.88, 8.18]]}}, "density": {"method": "The volume that VASP's r²SCAN+rVV10 gave after the learned potential's quench.", "known_error": "It was about 4% under the measured density in 32 chalcogenide glasses and films.", "g_per_cm3": 4.5}, "thermal_conductivity": {"method": "Calculated by the harmonic theory of Allen and Feldman, in r²SCAN+rVV10 without spin, by our plane-wave PAW DFT code. That relaxed the cell's atoms again at its volume, to 0.003 eV/Å, and found its force constants by perturbation theory, at 300 eV and Γ. They were interpolated to 4×4×4 wavevectors, with the long-ranged forces of the Born charges. A mode's diffusivity sums its couplings to the others by the heat flux, and we gave that sum's delta function a Gaussian's standard deviation of 0.35 meV, which is four spacings of the lower half of the modes. The modes have Bose–Einstein statistics, and the structure is frozen at every temperature. Anharmonicity, the long free paths of sound waves, any electrons' heat and a film's interfaces are left out.", "known_error": "It usually reads low, and it failed its check on changes. For about 35 chalcogenide glasses and films at room temperature, it gave a median of about 0.75 of the measured value, and 0.6 to 1.15 for eight in ten. Most bulk selenides read about 0.7, as did Ge₂Sb₂Te₅, the best-measured film, while one laboratory's films and two Te-rich glasses mostly read high. It followed the changes among bulk Ge–Ga–Se glasses, but among like tellurides it did worse than assuming none. Other temperatures are unchecked, and many such glasses soften or crystallise below 600 K.", "at_300_k_w_per_m_k": 0.141, "along_x_y_and_z_at_300_k_w_per_m_k": [0.138, 0.143, 0.142], "by_temperature_w_per_m_k": {"100 K": 0.128, "150 K": 0.135, "200 K": 0.139, "250 K": 0.14, "300 K": 0.141, "400 K": 0.142, "500 K": 0.142, "600 K": 0.143}}, "dielectric_response": {"method": "Perturbation theory in r²SCAN+rVV10 by our DFT code, on one shifted k-point, with the ions' part from the harmonic modes at Γ. One soft mode can dominate that part in a cell.", "known_error": "These weren't checked against measurements, and defect levels in a quenched cell's gap can inflate them. In 99 chalcogenide cells the electronic constant was a median 6% above that of a method in VASP, and the static one 9%.", "electronic_dielectric_constant": 7.77, "static_dielectric_constant": 12.5, "mean_born_charges_e": {"As": 1.76, "Se": -0.94, "Sn": 2.98}}, "run_times": ["r²SCAN+rVV10 relaxation, perturbation theory with a field and Allen–Feldman sums in our DFT code (100 atoms): 1,109 s on 16 vCPUs (AMD EPYC)."]}